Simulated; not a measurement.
{"formula": "NaPt2Ga2", "space_group": "P4/mbm", "property": "orbital make-up of the electronic states", "method": {"name": "r²SCAN, with Löwdin's projections of the states", "program": "our DFT code", "known_error": "In our tests on 61 crystals, our DFT code and VASP agreed within 0.05 eV on a centre and 1 point on a share nine times in ten, but another choice of orbitals often changes a share by 10 to 60% of itself, and typically moves a centre by 0.1 eV, or by 0.3 for an early metal's d and 0.7 for a metal's p."}, "notes": ["Our DFT code projects the states on free atoms' orbitals, made orthogonal by Löwdin's method, and our own script averages over energy, so counts and shares are approximate.", "A shell's centre is the mean energy of the middle 80% of its filled states, over all its element's atoms, and its marks are the means around their 10% and 90% points. Its count includes its share of the bonds, so a formally empty shell has one too.", "Energies are from the Fermi level, and states are counted down to −12 eV, or −17 for Ga 4s and Ga 4p. A shell may have gaps between its marks, so its centre is a mean and needn't be a level. Weight in a distant band can pull a mark far out, and the centre too.", "Densities of states are of both spins, and are converged to about 5%, except beside narrow peaks and in dips. Those at the Fermi level are averaged over about 0.1 eV, so beside a steep edge they take in its tail.", "The rest of the states lies in shells that aren't named, such as most elements' outer s, or in no orbital, as between the atoms. Most metals' empty p shells aren't projected on, so their neighbours' counts and shares take in part of that weight.", "These states are calculated without spin–orbit coupling, which would split Pt 5d."], "values": {"filled_shells": {"Pt 5d": {"electrons_per_atom": 9.0, "centre_eV": -3.83, "lower_mark_eV": -5.9, "upper_mark_eV": -2.2}, "Ga 4s": {"electrons_per_atom": 1.1, "centre_eV": -7.64, "lower_mark_eV": -10.6, "upper_mark_eV": -2.5}, "Ga 4p": {"electrons_per_atom": 2.3, "centre_eV": -4.43, "lower_mark_eV": -8.6, "upper_mark_eV": -0.9}}, "states_at_the_fermi_level_per_eV_per_atom": 0.25, "mean_states_per_eV_per_atom_in_ranges_from_the_fermi_level": {"−1.5 to 0 eV": 0.25, "−0.3 to 0 eV": 0.25, "0 to 0.3 eV": 0.23, "0 to 1.5 eV": 0.27}, "shares_at_the_fermi_level_percent": {"Ga 4p": 45, "Pt 5d": 35, "Ga 4s": 6, "the rest": 13}, "states_at_the_fermi_level_per_eV_per_atom_of_its_element": {"Pt 5d": 0.22, "Ga 4s": 0.039, "Ga 4p": 0.29}}, "structure": {"cell": {"a": 7.634, "c": 2.768}, "sites": [["Na", "2a", 0, 0, 0], ["Pt", "4h", 0.1658, 0.6658, 0.5], ["Ga", "4g", 0.3684, 0.8684, 0]], "relaxed_in": "r²SCAN", "starting_structure": "a calculated one from the Alexandria database"}, "ground_state": {"method": "r²SCAN", "program": "our DFT code", "energy_above_hull_meV_per_atom": 0, "magnetic_order": "none"}, "notes_on_the_results": {"notes": ["Within 1.5 eV of the Fermi level the density of states, per eV and atom and averaged over about 0.1 eV, is highest (0.43) at +0.95 eV. Within 1.5 eV of the Fermi level it is lowest (0.19) at +0.35 eV."]}, "run_times": {"this_property": ["Our DFT code, r²SCAN single point with density of states (10 atoms, 325 k-points, 1,944-point k-mesh for the density of states): 9 s on 16 vCPUs (AMD EPYC)."]}}